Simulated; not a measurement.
{"formula": "NaPbCuS2", "space_group": "P2/c", "property": "relaxed structure and formation energy", "method": {"name": "r²SCAN", "program": "dft", "known_error": "On compounds other than oxides and halides in our tests, it missed measured formation enthalpies by 0.06 eV per atom and volumes by 1.6% on average. Its competing phases and elements may have used any of our builds. Put on one zero, their energies agreed within 0.13 meV per atom in nine of ten, but about one magnetic run in fifty ended in another state."}, "notes": ["A learned potential took the relaxation's first steps, and DFT finished it. No distortion of lower symmetry was looked for, except any that an order of spins or orbitals brings, so the crystal may be unstable against one.", "The values with spin–orbit coupling rest on a further run, with no atom moved. All the others leave it out. In our tests on four compounds of Pb, formation energies lay 0.12 eV per atom below measured enthalpies on average without the coupling, and 0.03 below with it.", "The hull is built from a list of measured and predicted phases of these elements, in the same method. Most of those were relaxed by a learned potential and then loosely by DFT, which in a few left the potential's cell as it was.", "In our tests the cohesive energies of 22 transition metals missed by 0.4 eV per atom on average, and a compound carries its elements' errors in proportion.", "Without spin–orbit coupling, which lowers free atoms of Tl, Pb, Bi and Po, the cohesive energy is too high.", "The formation energy is relative to bcc Na, fcc Pb, fcc Cu and orthorhombic S₈.", "Our list of phases has no other structure of this formula, so none was compared.", "r²SCAN puts Cu's and Ag's filled d levels too high, so such a compound's gap is typically 0.6 to 1.1 eV too narrow, and can close.", "With spin–orbit coupling a gap in r²SCAN is usually too narrow, so it needn't be nearer the real one than the gap without."], "values": {"formation_energy_eV_per_atom": -0.687, "energy_above_hull_meV_per_atom": 64, "cohesive_energy_eV_per_atom": 3.43, "band_gap_eV": 1.3, "gap_is_direct": false, "least_direct_gap_eV": 1.97, "density_g_per_cm3": 4.93, "volume_Å3_per_atom": 24.1, "magnetic_order": "none", "formation_energy_with_spin_orbit_eV_per_atom": -0.64, "band_gap_with_spin_orbit_eV": 1.09, "least_direct_gap_with_spin_orbit_eV": 1.77, "dimensions_of_bonding": 3, "is_polar": false, "nearest_neighbours_Å": {"Cu–S": 2.12, "Pb–S": 2.8, "Na–S": 2.84}, "neighbours": {"Na": "4 S at 2.84 Å [NaS₄, with angles of 97, 104, 126 and 133°]", "Pb": "4 S (2 at 2.80 and 2 at 3.04 Å) [PbS₄, with angles of 90, 91, 100 and 165°; 2 more S at 3.45 Å]", "Cu": "2 S at 2.12 Å (180° apart)", "S": "1 Cu at 2.12 Å, 2 Pb at 2.80 and 3.04 Å and 2 Na at 2.84 Å"}, "shortest_distances_of_other_pairs_Å": {"Na–Cu": 2.99, "Pb–Cu": 3.6, "Cu–Cu": 3.77, "Na–Na": 3.78, "Na–Pb": 3.8}, "lowest_mixture_of_other_formulas": [{"formula": "Na3Cu4S4", "space_group": "Pbam", "share_of_atoms": 0.44, "formation_energy_eV_per_atom": -0.756, "structure_is_from": "the Materials Project"}, {"formula": "PbS", "space_group": "Fm-3m", "share_of_atoms": 0.4, "formation_energy_eV_per_atom": -0.666, "structure_is_from": "the Materials Project"}, {"formula": "Na2S", "space_group": "Fm-3m", "share_of_atoms": 0.12, "formation_energy_eV_per_atom": -1.274, "structure_is_from": "the Materials Project"}, {"formula": "Cu", "share_of_atoms": 0.04}], "energy_above_that_mixture_meV_per_atom": 64}, "structure": {"cell": {"a": 6.794, "b": 4.814, "c": 7.547, "beta": 102.49}, "sites": [["Na", "2e", 0, 0.483, 0.25], ["Pb", "2f", 0.5, 0.836, 0.25], ["Cu", "2a", 0, 0, 0], ["S", "4g", 0.2631, 0.2488, 0.0447]], "relaxed_in": "r²SCAN", "before_relaxation": {"source": "a calculated one from the Alexandria database", "space_group": "P2/c", "cell": {"a": 6.821, "b": 4.882, "c": 7.633, "beta": 102.25}, "sites": [["Na", "2e", 0, 0.4838, 0.25], ["Pb", "2f", 0.5, 0.8418, 0.25], ["Cu", "2a", 0, 0, 0], ["S", "4g", 0.2636, 0.2485, 0.0442]]}}, "notes_on_the_results": {"notes": ["Through its 4 S, Na shares edges with 2 Na, and corners with 8 Pb. Through its 4 S, Pb shares edges with 2 Pb, and corners with 8 Na. That count leaves out Cu.", "No moments survive from a start with parallel spins.", "The band gap is indirect, from the zone-boundary point k = (0, 0.5, 0) to Γ. The least direct gap lies at Γ. Here k is in the reciprocal axes of the conventional cell."]}, "run_times": {"relaxation_and_ground_state": ["The learned potential PET-MAD, first guess at the structure, which DFT may not use (10 atoms): 15 s on 4 vCPUs (AMD EPYC).", "r²SCAN single point, 3 runs (10 atoms): from 9 s (24 k-points) to 26 s (150 k-points) on 4 vCPUs (Intel Xeon), summing to 54 s.", "r²SCAN relaxation (10 atoms, 36 k-points, 6 steps): 15 s on 4 vCPUs (Intel Xeon).", "r²SCAN single point with band energies (10 atoms, 36 k-points, bands at 97 k-points): 9 s on 16 vCPUs (Intel Xeon).", "r²SCAN single point with band energies (10 atoms, 36 k-points, bands at 20 k-points): 11 s on 4 vCPUs (Intel Xeon).", "r²SCAN+SOC single point with band energies, 2 runs (10 atoms, 24 k-points): 6 s (bands at 13 k-points) and 6 s (with a search for the band edges over many further k-points) on 16 vCPUs.", "Together these used 12 vCPU-minutes."]}}